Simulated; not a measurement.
{"series": "On the fivefold site of the (01-12) face of a trifluoride of corner-sharing octahedra, a metal atom takes 1 Br in exchange for the surface's halide", "what_changes": "the compound", "about": "These values are gathered from the members' own records, and the series may have further members that aren't given here. A pair of members is compared in the methods that have both. The methods disagree on it if two put it in opposite orders, each by more than any stated margin, and it's otherwise too close to tell if one is within that margin. Signs are counted likewise. A percentage is null where the mean size is within the margin. Agreement between methods doesn't show that they're right.", "quantities": [{"quantity": "the energy to take up the last ligand from its acid, in eV", "methods_and_checks": ["A model of a step in thermal atomic layer etching. Materials and reagents are varied systematically, so this pair needn't be a known or workable etch. Each value is the energy of its equation's right side less the left, so a large positive one is a very unfavourable step. What isn't in square brackets is a gas. Each gas is the one written molecule, though some would condense or form dimers, as those of Al and Ga do strongly. Plane-wave PAW DFT, with no zero-point terms. Learned potentials proposed the structures, r²SCAN+rVV10 converged them, and any other method is a single point on those. RPBE has no dispersion term, so can put a state that dispersion binds, as it does a large adsorbed molecule, far too high. This sort missed our check against the temperatures at which chlorosilanes and TiCl₄ begin to etch fluoride powders, which tests only an order. Over 17 cases, the energy of an atom's whole removal from one flat face in r²SCAN+rVV10 put 28 of 38 like pairs (74%) in the measured order, where the mark was 75% and chance gives 50%. Those cases rest on seven slabs, and no other ligand or sort of surface was tested. With two or more ligands on the atom, one search alone can miss a far lower form. "], "members": [{"member": "AlF₃", "note": "[surface] + HBr → [Al with 1 Br] + HF. With 1 Br, 1 of the surface's own F has gone to a new site, and that state's energy includes this, on which the methods can differ much. By a learned potential, the surface with 1 Br on its Al atom and 1 F fewer is metastable by about 0.7 eV.", "r²SCAN+rVV10": 1.05, "HSE06-D3(BJ)": 0.96, "rev-vdW-DF2": 1.02, "RPBE": 1.24, "ωB97M-V": 0.99}, {"member": "FeF₃", "note": "[surface] + HBr → [Fe with 1 Br] + HF. HSE06-D3(BJ) is less sure here.", "r²SCAN+rVV10": -0.27, "HSE06-D3(BJ)": -0.19, "rev-vdW-DF2": -0.24, "RPBE": 0.06, "ωB97M-V": -0.23}, {"member": "GaF₃", "note": "[surface] + HBr → [Ga with 1 Br] + HF.", "r²SCAN+rVV10": -0.24, "HSE06-D3(BJ)": -0.32, "rev-vdW-DF2": -0.26, "RPBE": 0.02, "ωB97M-V": -0.26}], "agreement": {"margin": 0.03, "all methods but RPBE": {"on_each_member's_sign": {"agree": 3, "disagree": 0}, "on_each_pair's_order": {"agree": 2, "disagree": 0, "too_close_to_tell": 1}}, "all methods": {"on_each_member's_sign": {"agree": 1, "disagree": 1, "too_close_to_tell": 1}, "on_each_pair's_order": {"agree": 2, "disagree": 0, "too_close_to_tell": 1}}, "HSE06-D3(BJ) against r²SCAN+rVV10": {"on_each_member's_sign": {"agree": 3, "disagree": 0}, "on_each_pair's_order": {"agree": 2, "disagree": 0, "too_close_to_tell": 1}, "mean_difference": -0.03, "mean_absolute_difference_as_percent_of_the_mean_size": 16.0, "mean_absolute_difference_in_changes_between_members_as_percent_of_their_mean_size": 12.9}, "rev-vdW-DF2 against r²SCAN+rVV10": {"on_each_member's_sign": {"agree": 3, "disagree": 0}, "on_each_pair's_order": {"agree": 2, "disagree": 0, "too_close_to_tell": 1}, "mean_difference": -0.00667, "mean_absolute_difference_as_percent_of_the_mean_size": 5.1, "mean_absolute_difference_in_changes_between_members_as_percent_of_their_mean_size": 4.5}, "ωB97M-V against r²SCAN+rVV10": {"on_each_member's_sign": {"agree": 3, "disagree": 0}, "on_each_pair's_order": {"agree": 2, "disagree": 0, "too_close_to_tell": 1}, "mean_difference": -0.0133, "mean_absolute_difference_as_percent_of_the_mean_size": 7.7, "mean_absolute_difference_in_changes_between_members_as_percent_of_their_mean_size": 7.6}, "RPBE against r²SCAN+rVV10": {"on_each_member's_sign": {"agree": 1, "disagree": 1, "too_close_to_tell": 1}, "on_each_pair's_order": {"agree": 2, "disagree": 0, "too_close_to_tell": 1}, "mean_difference": 0.26, "mean_absolute_difference_as_percent_of_the_mean_size": 50.0, "mean_absolute_difference_in_changes_between_members_as_percent_of_their_mean_size": 10.6}}}, {"quantity": "the energy for the atom to leave with its ligands, in eV", "methods_and_checks": ["A model of a step in thermal atomic layer etching. Materials and reagents are varied systematically, so this pair needn't be a known or workable etch. Each value is the energy of its equation's right side less the left, so a large positive one is a very unfavourable step. What isn't in square brackets is a gas. Each gas is the one written molecule, though some would condense or form dimers, as those of Al and Ga do strongly. Plane-wave PAW DFT, with no zero-point terms. Learned potentials proposed the structures, r²SCAN+rVV10 converged them, and any other method is a single point on those. RPBE has no dispersion term, so can put a state that dispersion binds, as it does a large adsorbed molecule, far too high. This sort missed our check against the temperatures at which chlorosilanes and TiCl₄ begin to etch fluoride powders, which tests only an order. Over 17 cases, the energy of an atom's whole removal from one flat face in r²SCAN+rVV10 put 28 of 38 like pairs (74%) in the measured order, where the mark was 75% and chance gives 50%. Those cases rest on seven slabs, and no other ligand or sort of surface was tested. With two or more ligands on the atom, one search alone can miss a far lower form. "], "members": [{"member": "AlF₃", "note": "[Al with 1 Br] → [vacancy] + AlF₂Br. With 1 Br, 1 of the surface's own F has gone to a new site, and that state's energy includes this, on which the methods can differ much. By a learned potential, the surface with 1 Br on its Al atom and 1 F fewer is metastable by about 0.7 eV. In r²SCAN+rVV10 the vacancy can heal by 0.7 eV.", "r²SCAN+rVV10": 4.86, "HSE06-D3(BJ)": 4.41, "rev-vdW-DF2": 3.98, "RPBE": 2.19, "ωB97M-V": 4.68}, {"member": "FeF₃", "note": "[Fe with 1 Br] → [vacancy] + FeF₂Br. In r²SCAN+rVV10 the vacancy can heal by 0.5 eV. HSE06-D3(BJ) is less sure here.", "r²SCAN+rVV10": 4.74, "HSE06-D3(BJ)": 4.12, "rev-vdW-DF2": 3.67, "RPBE": 2.03, "ωB97M-V": 4.77}, {"member": "GaF₃", "note": "[Ga with 1 Br] → [vacancy] + GaF₂Br. In r²SCAN+rVV10 the vacancy can heal by 1.1 eV.", "r²SCAN+rVV10": 4.43, "HSE06-D3(BJ)": 3.92, "rev-vdW-DF2": 3.44, "RPBE": 1.71, "ωB97M-V": 4.23}], "agreement": {"margin": 0.03, "all methods but RPBE": {"on_each_member's_sign": {"agree": 3, "disagree": 0}, "on_each_pair's_order": {"agree": 2, "disagree": 1}}, "all methods": {"on_each_member's_sign": {"agree": 3, "disagree": 0}, "on_each_pair's_order": {"agree": 2, "disagree": 1}}, "HSE06-D3(BJ) against r²SCAN+rVV10": {"on_each_member's_sign": {"agree": 3, "disagree": 0}, "on_each_pair's_order": {"agree": 3, "disagree": 0}, "mean_difference": -0.527, "mean_absolute_difference_as_percent_of_the_mean_size": 11.3, "mean_absolute_difference_in_changes_between_members_as_percent_of_their_mean_size": 39.5}, "rev-vdW-DF2 against r²SCAN+rVV10": {"on_each_member's_sign": {"agree": 3, "disagree": 0}, "on_each_pair's_order": {"agree": 3, "disagree": 0}, "mean_difference": -0.98, "mean_absolute_difference_as_percent_of_the_mean_size": 21.0, "mean_absolute_difference_in_changes_between_members_as_percent_of_their_mean_size": 44.2}, "ωB97M-V against r²SCAN+rVV10": {"on_each_member's_sign": {"agree": 3, "disagree": 0}, "on_each_pair's_order": {"agree": 2, "disagree": 1}, "mean_difference": -0.117, "mean_absolute_difference_as_percent_of_the_mean_size": 2.9, "mean_absolute_difference_in_changes_between_members_as_percent_of_their_mean_size": 53.5}, "RPBE against r²SCAN+rVV10": {"on_each_member's_sign": {"agree": 3, "disagree": 0}, "on_each_pair's_order": {"agree": 3, "disagree": 0}, "mean_difference": -2.7, "mean_absolute_difference_as_percent_of_the_mean_size": 57.7, "mean_absolute_difference_in_changes_between_members_as_percent_of_their_mean_size": 11.6}}}, {"quantity": "the energy of the whole removal from this site, in eV", "methods_and_checks": ["A model of a step in thermal atomic layer etching. Materials and reagents are varied systematically, so this pair needn't be a known or workable etch. Each value is the energy of its equation's right side less the left, so a large positive one is a very unfavourable step. What isn't in square brackets is a gas. Each gas is the one written molecule, though some would condense or form dimers, as those of Al and Ga do strongly. Plane-wave PAW DFT, with no zero-point terms. Learned potentials proposed the structures, r²SCAN+rVV10 converged them, and any other method is a single point on those. RPBE has no dispersion term, so can put a state that dispersion binds, as it does a large adsorbed molecule, far too high. This sort missed our check against the temperatures at which chlorosilanes and TiCl₄ begin to etch fluoride powders, which tests only an order. Over 17 cases, the energy of an atom's whole removal from one flat face in r²SCAN+rVV10 put 28 of 38 like pairs (74%) in the measured order, where the mark was 75% and chance gives 50%. Those cases rest on seven slabs, and no other ligand or sort of surface was tested. With two or more ligands on the atom, one search alone can miss a far lower form. "], "members": [{"member": "AlF₃", "note": "[surface] + HBr → [vacancy] + AlF₂Br + HF. In r²SCAN+rVV10 the vacancy can heal by 0.7 eV.", "r²SCAN+rVV10": 5.91, "HSE06-D3(BJ)": 5.37, "rev-vdW-DF2": 5.0, "RPBE": 3.43, "ωB97M-V": 5.68}, {"member": "FeF₃", "note": "[surface] + HBr → [vacancy] + FeF₂Br + HF. In r²SCAN+rVV10 the vacancy can heal by 0.5 eV. HSE06-D3(BJ) is less sure here.", "r²SCAN+rVV10": 4.47, "HSE06-D3(BJ)": 3.93, "rev-vdW-DF2": 3.43, "RPBE": 2.09, "ωB97M-V": 4.54}, {"member": "GaF₃", "note": "[surface] + HBr → [vacancy] + GaF₂Br + HF. In r²SCAN+rVV10 the vacancy can heal by 1.1 eV.", "r²SCAN+rVV10": 4.19, "HSE06-D3(BJ)": 3.6, "rev-vdW-DF2": 3.18, "RPBE": 1.73, "ωB97M-V": 3.97}], "agreement": {"margin": 0.03, "all methods but RPBE": {"on_each_member's_sign": {"agree": 3, "disagree": 0}, "on_each_pair's_order": {"agree": 3, "disagree": 0}}, "all methods": {"on_each_member's_sign": {"agree": 3, "disagree": 0}, "on_each_pair's_order": {"agree": 3, "disagree": 0}}, "HSE06-D3(BJ) against r²SCAN+rVV10": {"on_each_member's_sign": {"agree": 3, "disagree": 0}, "on_each_pair's_order": {"agree": 3, "disagree": 0}, "mean_difference": -0.557, "mean_absolute_difference_as_percent_of_the_mean_size": 11.5, "mean_absolute_difference_in_changes_between_members_as_percent_of_their_mean_size": 2.9}, "rev-vdW-DF2 against r²SCAN+rVV10": {"on_each_member's_sign": {"agree": 3, "disagree": 0}, "on_each_pair's_order": {"agree": 3, "disagree": 0}, "mean_difference": -0.987, "mean_absolute_difference_as_percent_of_the_mean_size": 20.3, "mean_absolute_difference_in_changes_between_members_as_percent_of_their_mean_size": 7.6}, "ωB97M-V against r²SCAN+rVV10": {"on_each_member's_sign": {"agree": 3, "disagree": 0}, "on_each_pair's_order": {"agree": 3, "disagree": 0}, "mean_difference": -0.127, "mean_absolute_difference_as_percent_of_the_mean_size": 3.6, "mean_absolute_difference_in_changes_between_members_as_percent_of_their_mean_size": 17.4}, "RPBE against r²SCAN+rVV10": {"on_each_member's_sign": {"agree": 3, "disagree": 0}, "on_each_pair's_order": {"agree": 3, "disagree": 0}, "mean_difference": -2.44, "mean_absolute_difference_as_percent_of_the_mean_size": 50.2, "mean_absolute_difference_in_changes_between_members_as_percent_of_their_mean_size": 5.8}}}, {"quantity": "the energy of the whole removal from the bulk crystal, in eV", "methods_and_checks": ["A model of a step in thermal atomic layer etching. Materials and reagents are varied systematically, so this pair needn't be a known or workable etch. Each value is the energy of its equation's right side less the left, so a large positive one is a very unfavourable step. What isn't in square brackets is a gas. Each gas is the one written molecule, though some would condense or form dimers, as those of Al and Ga do strongly. Plane-wave PAW DFT, with no zero-point terms. Learned potentials proposed the structures, r²SCAN+rVV10 converged them, and any other method is a single point on those. RPBE has no dispersion term, so can put a state that dispersion binds, as it does a large adsorbed molecule, far too high. This sort missed our check against the temperatures at which chlorosilanes and TiCl₄ begin to etch fluoride powders, which tests only an order. Over 17 cases, the energy of an atom's whole removal from one flat face in r²SCAN+rVV10 put 28 of 38 like pairs (74%) in the measured order, where the mark was 75% and chance gives 50%. Those cases rest on seven slabs, and no other ligand or sort of surface was tested. With two or more ligands on the atom, one search alone can miss a far lower form. "], "members": [{"member": "AlF₃", "note": "[Al's share of the crystal] + HBr → AlF₂Br + HF.", "r²SCAN+rVV10": 3.65, "HSE06-D3(BJ)": 3.28, "rev-vdW-DF2": 3.07, "RPBE": 2.0, "ωB97M-V": 3.47}, {"member": "FeF₃", "note": "[Fe's share of the crystal] + HBr → FeF₂Br + HF.", "r²SCAN+rVV10": 2.53, "HSE06-D3(BJ)": 2.15, "rev-vdW-DF2": 1.79, "RPBE": 0.8, "ωB97M-V": 2.59}, {"member": "GaF₃", "note": "[Ga's share of the crystal] + HBr → GaF₂Br + HF.", "r²SCAN+rVV10": 2.36, "HSE06-D3(BJ)": 1.9, "rev-vdW-DF2": 1.66, "RPBE": 0.59, "ωB97M-V": 2.18}], "agreement": {"margin": 0.03, "all methods but RPBE": {"on_each_member's_sign": {"agree": 3, "disagree": 0}, "on_each_pair's_order": {"agree": 3, "disagree": 0}}, "all methods": {"on_each_member's_sign": {"agree": 3, "disagree": 0}, "on_each_pair's_order": {"agree": 3, "disagree": 0}}, "HSE06-D3(BJ) against r²SCAN+rVV10": {"on_each_member's_sign": {"agree": 3, "disagree": 0}, "on_each_pair's_order": {"agree": 3, "disagree": 0}, "mean_difference": -0.403, "mean_absolute_difference_as_percent_of_the_mean_size": 14.2, "mean_absolute_difference_in_changes_between_members_as_percent_of_their_mean_size": 7.0}, "rev-vdW-DF2 against r²SCAN+rVV10": {"on_each_member's_sign": {"agree": 3, "disagree": 0}, "on_each_pair's_order": {"agree": 3, "disagree": 0}, "mean_difference": -0.673, "mean_absolute_difference_as_percent_of_the_mean_size": 23.7, "mean_absolute_difference_in_changes_between_members_as_percent_of_their_mean_size": 12.4}, "ωB97M-V against r²SCAN+rVV10": {"on_each_member's_sign": {"agree": 3, "disagree": 0}, "on_each_pair's_order": {"agree": 3, "disagree": 0}, "mean_difference": -0.1, "mean_absolute_difference_as_percent_of_the_mean_size": 4.9, "mean_absolute_difference_in_changes_between_members_as_percent_of_their_mean_size": 18.6}, "RPBE against r²SCAN+rVV10": {"on_each_member's_sign": {"agree": 3, "disagree": 0}, "on_each_pair's_order": {"agree": 3, "disagree": 0}, "mean_difference": -1.72, "mean_absolute_difference_as_percent_of_the_mean_size": 60.3, "mean_absolute_difference_in_changes_between_members_as_percent_of_their_mean_size": 9.3}}}, {"quantity": "the energy to take up the last ligand from another reagent, in eV", "methods_and_checks": ["A model of a step in thermal atomic layer etching. Materials and reagents are varied systematically, so this pair needn't be a known or workable etch. Each value is the energy of its equation's right side less the left, so a large positive one is a very unfavourable step. What isn't in square brackets is a gas. Each gas is the one written molecule, though some would condense or form dimers, as those of Al and Ga do strongly. Plane-wave PAW DFT, with no zero-point terms. Learned potentials proposed the structures, r²SCAN+rVV10 converged them, and any other method is a single point on those. RPBE has no dispersion term, so can put a state that dispersion binds, as it does a large adsorbed molecule, far too high. This sort missed our check against the temperatures at which chlorosilanes and TiCl₄ begin to etch fluoride powders, which tests only an order. Over 17 cases, the energy of an atom's whole removal from one flat face in r²SCAN+rVV10 put 28 of 38 like pairs (74%) in the measured order, where the mark was 75% and chance gives 50%. Those cases rest on seven slabs, and no other ligand or sort of surface was tested. With two or more ligands on the atom, one search alone can miss a far lower form. "], "members": [{"member": "AlF₃", "note": "[surface] + SiBr₄ → [Al with 1 Br] + SiFBr₃. With 1 Br, 1 of the surface's own F has gone to a new site, and that state's energy includes this, on which the methods can differ much. By a learned potential, the surface with 1 Br on its Al atom and 1 F fewer is metastable by about 0.7 eV.", "r²SCAN+rVV10": 0.5, "HSE06-D3(BJ)": 0.55, "rev-vdW-DF2": 0.54, "RPBE": 0.78, "ωB97M-V": 0.46}, {"member": "FeF₃", "note": "[surface] + SiBr₄ → [Fe with 1 Br] + SiFBr₃. HSE06-D3(BJ) is less sure here.", "r²SCAN+rVV10": -0.82, "HSE06-D3(BJ)": -0.6, "rev-vdW-DF2": -0.72, "RPBE": -0.39, "ωB97M-V": -0.77}, {"member": "GaF₃", "note": "[surface] + SiBr₄ → [Ga with 1 Br] + SiFBr₃.", "r²SCAN+rVV10": -0.79, "HSE06-D3(BJ)": -0.72, "rev-vdW-DF2": -0.74, "RPBE": -0.44, "ωB97M-V": -0.79}], "agreement": {"margin": 0.03, "all methods but RPBE": {"on_each_member's_sign": {"agree": 3, "disagree": 0}, "on_each_pair's_order": {"agree": 2, "disagree": 0, "too_close_to_tell": 1}}, "all methods": {"on_each_member's_sign": {"agree": 3, "disagree": 0}, "on_each_pair's_order": {"agree": 2, "disagree": 0, "too_close_to_tell": 1}}, "HSE06-D3(BJ) against r²SCAN+rVV10": {"on_each_member's_sign": {"agree": 3, "disagree": 0}, "on_each_pair's_order": {"agree": 2, "disagree": 0, "too_close_to_tell": 1}, "mean_difference": 0.113, "mean_absolute_difference_as_percent_of_the_mean_size": 16.1, "mean_absolute_difference_in_changes_between_members_as_percent_of_their_mean_size": 12.9}, "rev-vdW-DF2 against r²SCAN+rVV10": {"on_each_member's_sign": {"agree": 3, "disagree": 0}, "on_each_pair's_order": {"agree": 2, "disagree": 0, "too_close_to_tell": 1}, "mean_difference": 0.0633, "mean_absolute_difference_as_percent_of_the_mean_size": 9.0, "mean_absolute_difference_in_changes_between_members_as_percent_of_their_mean_size": 4.5}, "ωB97M-V against r²SCAN+rVV10": {"on_each_member's_sign": {"agree": 3, "disagree": 0}, "on_each_pair's_order": {"agree": 2, "disagree": 0, "too_close_to_tell": 1}, "mean_difference": 0.00333, "mean_absolute_difference_as_percent_of_the_mean_size": 4.3, "mean_absolute_difference_in_changes_between_members_as_percent_of_their_mean_size": 6.8}, "RPBE against r²SCAN+rVV10": {"on_each_member's_sign": {"agree": 3, "disagree": 0}, "on_each_pair's_order": {"agree": 2, "disagree": 0, "too_close_to_tell": 1}, "mean_difference": 0.353, "mean_absolute_difference_as_percent_of_the_mean_size": 50.2, "mean_absolute_difference_in_changes_between_members_as_percent_of_their_mean_size": 11.4}}}, {"quantity": "the energy of the whole removal from this site by that reagent, in eV", "methods_and_checks": ["A model of a step in thermal atomic layer etching. Materials and reagents are varied systematically, so this pair needn't be a known or workable etch. Each value is the energy of its equation's right side less the left, so a large positive one is a very unfavourable step. What isn't in square brackets is a gas. Each gas is the one written molecule, though some would condense or form dimers, as those of Al and Ga do strongly. Plane-wave PAW DFT, with no zero-point terms. Learned potentials proposed the structures, r²SCAN+rVV10 converged them, and any other method is a single point on those. RPBE has no dispersion term, so can put a state that dispersion binds, as it does a large adsorbed molecule, far too high. This sort missed our check against the temperatures at which chlorosilanes and TiCl₄ begin to etch fluoride powders, which tests only an order. Over 17 cases, the energy of an atom's whole removal from one flat face in r²SCAN+rVV10 put 28 of 38 like pairs (74%) in the measured order, where the mark was 75% and chance gives 50%. Those cases rest on seven slabs, and no other ligand or sort of surface was tested. With two or more ligands on the atom, one search alone can miss a far lower form. "], "members": [{"member": "AlF₃", "note": "[surface] + SiBr₄ → [vacancy] + AlF₂Br + SiFBr₃. In r²SCAN+rVV10 the vacancy can heal by 0.7 eV.", "r²SCAN+rVV10": 5.36, "HSE06-D3(BJ)": 4.97, "rev-vdW-DF2": 4.52, "RPBE": 2.97, "ωB97M-V": 5.14}, {"member": "FeF₃", "note": "[surface] + SiBr₄ → [vacancy] + FeF₂Br + SiFBr₃. In r²SCAN+rVV10 the vacancy can heal by 0.5 eV. HSE06-D3(BJ) is less sure here.", "r²SCAN+rVV10": 3.92, "HSE06-D3(BJ)": 3.52, "rev-vdW-DF2": 2.95, "RPBE": 1.64, "ωB97M-V": 4.0}, {"member": "GaF₃", "note": "[surface] + SiBr₄ → [vacancy] + GaF₂Br + SiFBr₃. In r²SCAN+rVV10 the vacancy can heal by 1.1 eV.", "r²SCAN+rVV10": 3.64, "HSE06-D3(BJ)": 3.19, "rev-vdW-DF2": 2.7, "RPBE": 1.27, "ωB97M-V": 3.44}], "agreement": {"margin": 0.03, "all methods but RPBE": {"on_each_member's_sign": {"agree": 3, "disagree": 0}, "on_each_pair's_order": {"agree": 3, "disagree": 0}}, "all methods": {"on_each_member's_sign": {"agree": 3, "disagree": 0}, "on_each_pair's_order": {"agree": 3, "disagree": 0}}, "HSE06-D3(BJ) against r²SCAN+rVV10": {"on_each_member's_sign": {"agree": 3, "disagree": 0}, "on_each_pair's_order": {"agree": 3, "disagree": 0}, "mean_difference": -0.413, "mean_absolute_difference_as_percent_of_the_mean_size": 9.6, "mean_absolute_difference_in_changes_between_members_as_percent_of_their_mean_size": 3.5}, "rev-vdW-DF2 against r²SCAN+rVV10": {"on_each_member's_sign": {"agree": 3, "disagree": 0}, "on_each_pair's_order": {"agree": 3, "disagree": 0}, "mean_difference": -0.917, "mean_absolute_difference_as_percent_of_the_mean_size": 21.3, "mean_absolute_difference_in_changes_between_members_as_percent_of_their_mean_size": 7.6}, "ωB97M-V against r²SCAN+rVV10": {"on_each_member's_sign": {"agree": 3, "disagree": 0}, "on_each_pair's_order": {"agree": 3, "disagree": 0}, "mean_difference": -0.113, "mean_absolute_difference_as_percent_of_the_mean_size": 3.9, "mean_absolute_difference_in_changes_between_members_as_percent_of_their_mean_size": 17.4}, "RPBE against r²SCAN+rVV10": {"on_each_member's_sign": {"agree": 3, "disagree": 0}, "on_each_pair's_order": {"agree": 3, "disagree": 0}, "mean_difference": -2.35, "mean_absolute_difference_as_percent_of_the_mean_size": 54.5, "mean_absolute_difference_in_changes_between_members_as_percent_of_their_mean_size": 6.4}}}]}